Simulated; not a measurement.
{"formula": "SrLa2Fe2O7", "space_group": "I4mm", "property": "electronic permittivity and Born charges", "method": {"name": "HSE06 perturbation theory, with the ions held, on the structure from r²SCAN+U (U = 2.5 eV on Fe), in its magnetic order and averaged over that order's domains", "program": "dft", "known_error": "In our tests of HSE06 on 15 magnetic insulators, beside four in which it gave no value or didn't finish, the electronic permittivity was typically 6% from the measured one, and no crystal's mean error was much over 10%, except in two compounds of Eu, whose values were 20 and 51% too high."}, "notes": ["The indices and the reflectance, at normal incidence, hold well below the gap and above the vibrations, and the polarisability is by Clausius and Mossotti's relation. A single permittivity is a mean over directions, and the single index and the reflectance follow from the mean electronic permittivity. The principal indices are listed lowest first, and the birefringence is their spread.", "Tensors have x along a and y in the plane of a and b, and a Born tensor is that of the atom at its site's listed position, with a row for each direction of the field. An element's sites are numbered in the structure's order.", "The structure's stability wasn't tested in HSE06.", "The remaining notes are on the crystal's structure and ground state.", "In our tests on oxides, the gap in r²SCAN with a U missed measured ones by 0.5 eV on average, and was about as often too wide as too narrow.", "r²SCAN+U can choose the wrong magnetic order, or give one to a crystal that really has none."], "structure": {"cell": {"a": 3.905, "c": 20.406}, "sites": [["Sr", "2a", 0, 0, 0], ["La", "2a", 0, 0, 0.177], ["La", "2a", 0, 0, 0.3654], ["Fe", "2a", 0, 0, 0.5821], ["Fe", "2a", 0, 0, 0.7787], ["O", "2a", 0, 0, 0.4805], ["O", "2a", 0, 0, 0.683], ["O", "2a", 0, 0, 0.882], ["O", "4b", 0, 0.5, 0.0903], ["O", "4b", 0, 0.5, 0.2815]], "relaxed_in": "r²SCAN+U (U = 2.5 eV on Fe)", "starting_structure": "a calculated one from the Materials Project"}, "values": {"electronic_permittivity": 4.88, "refractive_index": 2.21, "principal_refractive_indices": [2.203, 2.212, 2.212], "birefringence": 0.009, "reflectance_below_the_gap": 0.142, "electronic_polarisability_Å3_per_formula_unit": 20.9, "electronic_permittivity_tensor": [[4.89, 0, 0], [0, 4.89, 0], [0, 0, 4.85]], "born_charges_e": [{"site": "Sr", "mean": 2.55, "tensor": [[2.35, 0, 0], [0, 2.35, 0], [0, 0, 2.95]]}, {"site": "La1", "mean": 4.23, "tensor": [[4.41, 0, 0], [0, 4.41, 0], [0, 0, 3.86]]}, {"site": "La2", "mean": 4.16, "tensor": [[3.87, 0, 0], [0, 3.87, 0], [0, 0, 4.74]]}, {"site": "Fe1", "mean": 4.04, "tensor": [[4.11, 0, 0], [0, 4.11, 0], [0, 0, 3.9]]}, {"site": "Fe2", "mean": 3.81, "tensor": [[3.98, 0, 0], [0, 3.98, 0], [0, 0, 3.49]]}, {"site": "O1", "mean": -2.72, "tensor": [[-1.88, 0, 0], [0, -1.88, 0], [0, 0, -4.4]]}, {"site": "O2", "mean": -2.63, "tensor": [[-2.41, 0, 0], [0, -2.41, 0], [0, 0, -3.07]]}, {"site": "O3", "mean": -2.66, "tensor": [[-2.49, 0, 0], [0, -2.49, 0], [0, 0, -3.0]]}, {"site": "O4", "mean": -2.69, "tensor": [[-3.62, 0, 0], [0, -2.33, 0], [0, 0, -2.1]]}, {"site": "O5", "mean": -2.71, "tensor": [[-3.56, 0, 0], [0, -2.41, 0], [0, 0, -2.15]]}]}, "ground_state": {"method": "r²SCAN+U", "program": "dft", "energy_above_hull_meV_per_atom": 31, "magnetic_order": "antiferromagnetic"}, "run_times": {"this_property": ["HSE06 single point (24 atoms, 24 k-points, spin-polarised): 90 s on 16 vCPUs (Intel Xeon).", "HSE06 DFPT permittivity and Born charges with their ground state (24 atoms, 24 k-points, further k-points of its own for the field's response, spin-polarised): 4.2 min on 32 vCPUs (AMD EPYC).", "Together these used 2.6 vCPU-hours."]}}